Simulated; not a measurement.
{"formula": "Pt5SnSi", "space_group": "P4/mmm", "property": "Mössbauer parameters", "of": {"nucleus": "119Sn"}, "method": {"name": "r²SCAN", "program": "dft", "known_error": "In our tests its isomer shifts missed 27 measured ones by 0.12 mm/s on average, and its splittings were typically a quarter off, and too large for tin(II)."}, "notes": ["The parameters are for atoms at rest. Velocities are for the γ ray of 23.87 keV. The splitting has the sign of eQVzz, for the excited level's tabulated quadrupole moment Q of −132 mb (Stone, IAEA, INDC(NDS)-0833, 2021).", "The isomer shift is against CaSnO₃ or SnO₂, from the density at the nucleus by a straight line that is fitted to the measured shifts of 27 sites. How well it ranks similar crystals hasn't been tested.", "Spin–orbit coupling is left out, which can move the gradients at and beside Pt and Sn. In our tests it moved some heavy elements' by next to nothing, and Bi's in Bi₂Se₃ by over half."], "values": {"sites": {"Sn": {"isomer_shift_mm_per_s": 1.33, "quadrupole_splitting_mm_per_s": -0.24, "Vzz_1e21_V_per_m2": 2.95, "asymmetry": 0, "Vzz_axis": "along c"}}}, "structure": {"cell": {"a": 3.978, "c": 7.042}, "sites": [["Pt", "1a", 0, 0, 0], ["Pt", "4i", 0, 0.5, 0.2956], ["Sn", "1c", 0.5, 0.5, 0], ["Si", "1b", 0, 0, 0.5]], "relaxed_in": "r²SCAN", "starting_structure": "a calculated one from the Materials Project"}, "ground_state": {"method": "r²SCAN", "program": "dft", "energy_above_hull_meV_per_atom": 0, "magnetic_order": "none"}, "notes_on_the_results": {"notes": ["By Löwdin's projections, Sn's valence shell holds 1.42 s and 2.63 p electrons, of which the p orbital along the axis of Vzz holds 0.89 electrons, and the two across it 0.87 each on average. These counts move charge from anions to cations, so they compare only between sites with like neighbours, and to about 0.03 electron. In our tests an imbalance of under 0.2 electron followed the gradient poorly. In a few test crystals an s electron was worth about +3.6 mm/s of shift, and a p electron −0.4."]}, "run_times": {"this_property": ["r²SCAN single point with electric field gradients (7 atoms, 3,584 k-points): 11 s on 16 vCPUs (AMD EPYC).", "r²SCAN single point with electric field gradients (7 atoms, 1,690 k-points): 16 s on 4 vCPUs (AMD EPYC).", "r²SCAN single point (7 atoms, 810 k-points): 13 s on 4 vCPUs (AMD EPYC).", "Together these used 4.9 vCPU-minutes."]}}